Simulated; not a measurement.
{"formula": "SrGa2Si2O8", "space_group": "C2/c", "property": "point defect", "of": {"defect": "La on Sr's site"}, "method": {"name": "HSE06 supercell at one k-point, with the atoms held where r²SCAN left them after a search in PBEsol, and corrected for its size", "program": "VASP 6.6.1, with our DFT code for the band gap and the permittivities, and pydefect 0.10.1 for the correction"}, "notes": ["Charges from +1 to −1 were calculated, in a supercell of 104 atoms whose images lie 11.8 Å apart. There, at one mean-value k-point, away from Γ, VASP relaxed twelve defect structures with PBEsol, and then, with r²SCAN, the best at each charge that the defect held. A relaxation stops, often at its first step in the second functional, once it is predicted to gain under 4 meV more in the first or 8 meV in the second, and that gain is counted. One that runs out of steps may have up to 50 meV left. The size correction (after Kumagai and Oba) uses a static permittivity of 5.7 to 10.9 by axis.", "Where La has a partly filled d or f shell, its levels are less sure, since its structures and spins come from semilocal functionals, and a hybrid too can misplace such a shell.", "This La has its usual valence at a charge of +1, so at −1 the last electrons may be trapped on the host's atoms beside it. Only the nearest neighbours are listed, so longer bonds may be left out.", "The remaining notes are on the crystal's structure and ground state.", "A real form can lie above another if it is made at high pressure or temperature. DFT can also misrank two forms, as r²SCAN puts rutile above anatase, and hcp Co above bcc.", "The gap in r²SCAN is typically 20 to 30% too narrow, by our tests."], "caution": "Some of these results are doubtful; see the notes after them.", "structure": {"cell": {"a": 13.253, "b": 13.169, "c": 8.504, "beta": 99.93}, "sites": [["Sr", "8f", 0.1842, 0.2463, 0.1993], ["Ga", "8f", 0.0799, 0.3735, 0.5242], ["Ga", "8f", 0.1301, 0.0713, 0.8804], ["Si", "8f", 0.0792, 0.1396, 0.508], ["Si", "8f", 0.1444, 0.4215, 0.9021], ["O", "8f", 0.0439, 0.1339, 0.9973], ["O", "8f", 0.059, 0.3743, 0.9977], ["O", "8f", 0.1076, 0.2503, 0.4405], ["O", "8f", 0.1189, 0.0647, 0.3795], ["O", "8f", 0.1356, 0.4568, 0.392], ["O", "8f", 0.1414, 0.1267, 0.6884], ["O", "8f", 0.1474, 0.3712, 0.729], ["O", "8f", 0.2503, 0.3751, 0.0061]], "relaxed_in": "r²SCAN", "starting_structure": "a measured one from the Crystallography Open Database"}, "values": {"host_band_gap_eV": 5.86, "stable_charges": null, "transition_levels": [{"charges": "+1/-1", "above_valence_band_eV": null, "below_conduction_band_eV": null}]}, "ground_state": {"method": "r²SCAN", "program": "our DFT code", "energy_above_hull_meV_per_atom": 19, "magnetic_order": "none"}, "notes_on_the_results": {"notes": ["VASP then ran HSE06 on three of the defect's structures and on the perfect cell, with the atoms held. Those are the states that were stable in r²SCAN or might become so, with any other spin that lay lowest in PBEsol but that neither of the two could hold, and the hybrid hasn't tested any other charge. The valence-band top is the perfect cell's highest level, moved by r²SCAN's step from its k-point to the true top, and the gap of 5.9 eV is HSE06's by our DFT code.", "As the Fermi level rises through the gap, the defect's charge seems to go from +1 to −1. (+1/−1) isn't settled: at a charge of 0, the study in r²SCAN, with self-interaction taken out, traps its electron, and the hybrid binds it less than that study does, and by under 0.6 eV if at all, on a structure from that study. Whatever that state's energy, the charges +1 and −1 cross 4.91 eV above the valence-band top and 0.95 eV below the conduction-band bottom, so the donor level is at least that deep. The charge of −1 may not be stable at all, since the state at a charge of 0 may lie lower.", "Counting from the valence-band top, the study from r²SCAN's energies, in the same gap, has (+1/0) at 4.63 eV; (0/−1) unsettled at 4.93 eV. That study's energy at a charge of 0 isn't plain r²SCAN's, whose self-interaction tends to spread a carrier. The trapped electron's energy is taken from its orbital, as calculated in the same structure without that carrier. Not all of that study's levels are settled.", "At a charge of +1, it has 7 O at 2.39 to 2.75 Å, where Sr had 7 O at 2.44 to 2.88 Å. At a charge of −1, it has 6 O at 2.32 to 2.72 Å, where Sr had 7 O at 2.44 to 2.88 Å (of which 1 O is now 3.01 Å away), and lies 0.5 Å off the site, and one Ga atom has moved 1.1 Å away from the defect's site.", "With self-interaction taken out, the study in r²SCAN traps an electron 1.23 eV from the conduction-band bottom, at a charge of 0. Methods can differ by half an eV or more on such a carrier, even on one structure.", "These further numbers aren't settled. A state at a charge of 0 isn't counted, since a carrier is bound less than in r²SCAN with its self-interaction taken out. If it is counted, then by HSE06's own states, at +1, 0 and −1, the metastable (+1/0) lies 0.42 eV below the conduction-band bottom.", "HSE06 often makes so wide a gap too narrow, by a few tenths of an eV or, in the widest, by over 2 eV, so levels may lie further from one edge or both than is given, and one just inside the true gap may be missed.", "The remaining notes are on the crystal's structure and ground state.", "The crystal lies 19 meV per atom above another structure of this formula, one from the Materials Project in space group P2_1/c."], "on_the_method": {"known_error": "Twenty donors' levels were 0.13 eV from measured ones on average, but the eight deeper than 0.1 eV were 0.3 off and the worst 1.2."}}, "run_times": {"this_property": ["Our DFT code, r²SCAN single point (52 atoms, 18 k-points): 10 s on 16 vCPUs (AMD EPYC).", "Our DFT code, HSE06 single point (52 atoms, 8 k-points): 2.1 min on 32 vCPUs (AMD EPYC).", "Our DFT code, r²SCAN single point with band energies (52 atoms, 36 k-points, bands at 4 k-points): 16 s on 16 vCPUs (AMD EPYC).", "Our DFT code, r²SCAN DFPT Γ-point phonons, permittivity and Born charges with their ground state (52 atoms, 18 k-points, further k-points of its own for the field's response): 3.8 min on 16 vCPUs (AMD EPYC).", "pydefect, finite-size charge corrections, 19 runs: 2 to 4 s each on 4 vCPUs, summing to 52 s.", "Its runs, timed or not, include those on the perfect crystal, and the semilocal search for the defect's structures."]}}